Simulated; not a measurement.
{"title": "C₃H₈(g) → CH(CH₃)₂* + H*, at an adatom and the nearest rest atom (bare Al and bare N) on AlN(000-1)-2×2 with Al adatoms", "sort": "dissociative adsorption", "process": "epitaxy on AlN from the vapour, or its doping, pretreatment or contamination", "equation": "C₃H₈(g) → CH(CH₃)₂* + H*", "surface": "AlN(000-1)-2×2 with Al adatoms: the face that ends in N, with one adatom over a hollow and one rest atom in each 2×2 unit. It is clean. The site is an adatom and the nearest rest atom (Al and N), which are bare. In the equation, * marks a group on the surface.", "molecules": ["propane"], "series": [{"series": "dissociative adsorption, as the reaction changes (crystal: AlN; face: (000-1)-2×2 with metal adatoms; cover of the other sites: none; at an adatom and the nearest rest atom (bare Al and bare N))", "what_changes": "the reaction", "here": "C₃H₈(g) → CH(CH₃)₂* + H*"}, {"series": "dissociative adsorption, as the crystal changes (reaction: C₃H₈(g) → CH(CH₃)₂* + H*; face: (000-1)-2×2 with metal adatoms; cover of the other sites: none; site: an adatom and the nearest rest atom)", "what_changes": "the crystal", "here": "AlN, at an adatom and the nearest rest atom (bare Al and bare N)"}, {"series": "dissociative adsorption, as the face changes (reaction: C₃H₈(g) → CH(CH₃)₂* + H*; crystal: AlN; cover of the other sites: none)", "what_changes": "the face", "here": "(000-1)-2×2 with metal adatoms, at an adatom and the nearest rest atom (bare Al and bare N)"}], "method": {"slab": "The slab has 8 atomic layers, and was built at the bulk's r²SCAN+rVV10 lattice constants. Its lowest two layers are held, as is the underside's ending of H on three dangling bonds in four and NH₃ on the fourth. The top's reconstruction and cover were chosen, and weren't tested against others. For this record DFT relaxed all but the 45 held atoms of the slab's 120 (Al₅₁N₅₁H₁₈), in a periodic cell of 10.75 by 10.75 Å at 120° (1.00 nm²) that is 30 Å high.", "dft": "Plane-wave PAW DFT in our DFT code, with a cutoff of 510 eV (around which the plane waves fade out), a 2×2 mesh of k-points shifted from Γ by 0.5 and 0.5 of a step, Gaussian smearing of 0.02 eV and a dipole correction. Each gas is one molecule in a box, at the same cutoff. Structures were converged on r²SCAN+rVV10's own forces, to 0.03 eV/Å unless a doubt says otherwise, by our optimiser, in which a learned potential only chooses the next point. Each energy is then a single point with a search for lower electronic states, magnetic ones included. The values in HSE06-D3(BJ), rev-vdW-DF2, RPBE and ωB97M-V are such single points on r²SCAN+rVV10's structures, and not those methods' own minima or saddles. RPBE has no dispersion term, so can put a state that dispersion binds, as it does a large adsorbed molecule, far too high.", "search": "Paths were searched with the potential PET-MAD (PET-MAD-S 1.6, learned from r²SCAN without spin), with D3(BJ) added. From 2 choices of reacting atoms it relaxed 96 poses with the bonds half made, tried to climb from 4 of them to saddles, and drove the bonds from 10 other starts, and found 10 paths, repeats included. The choices were of these sorts: CH(CH₃)₂ goes to the Al adatom and H to the N rest atom; CH(CH₃)₂ goes to the N rest atom and H to the Al adatom. 3 of the lowest paths were then tried in DFT. The record gives one that runs downhill from the gas if there is one, and otherwise the lowest, preferring those without side reactions. Each saddle has a negative curvature in DFT, and was followed down on both sides. A lower path, or another reaction altogether, may exist. Any barrier between the gas and the path's start wasn't searched for in DFT.", "zero_point_terms": "They are harmonic, from the vibrations of 19 atoms at and around the reacting bonds, with all the others held. Each is for r²SCAN+rVV10's own states, and needn't suit a method whose value is between others.", "warnings": "The optimiser's points go through the program's interface for dynamics, which can warn of a trajectory's energy whenever the search jumps to an unrelated structure. A real change of electronic state at a given structure shows against its single point, and is then listed as a doubt."}, "known_errors": ["This sort of step missed our check against measurements. Against 3 measured activation energies of hydrides' and HCl's sticking on Si(001) and Ge(001), with zero-point terms added and the lowest of our mechanisms for each, r²SCAN+rVV10 was off by 0.33 eV on average (98% of their mean size), and too low in each. On the same structures the error was 0.26 eV (77%) in HSE06-D3(BJ), 0.21 eV (62%) in rev-vdW-DF2, 0.19 eV (57%) in RPBE. An apparent activation energy of sticking is only a rough measure of the saddle's energy from the gas.", "In 94 random steps of this kind, a second search with two to four times the tries found a path more than 0.1 eV lower, or one with no barrier, in 6, where barriers averaged 1.0 eV. Six slower ones hadn't ended, and neither search can find a mechanism that wasn't among its routes.", "On our structures, mostly of non-metals, VASP's single points repeated 133 of r²SCAN+rVV10's barriers to 0.008 eV on average (1% of their mean size), and 159 reaction energies to 0.012 eV (1%). A finer k-mesh moved such values by under 0.01 eV on average (under 1%), and by 0.17 eV at most.", "Energies are electronic ones, extrapolated to no smearing, with no zero-point, thermal or entropy terms and no spin–orbit coupling. They hold for this slab and coverage, and the slab's size wasn't varied for this case."], "reacting_bonds": {"site_and_mechanism": "CH(CH₃)₂ goes to the Al adatom and H to the N rest atom", "bonds_to_form": ["C121–Al119", "H130–N4"], "bonds_to_break": ["C121–H130"]}, "outcome": "One saddle was found on the path.", "values": [{"quantity": "barrier", "definition": "The energy of the saddle less that of the adsorbed complex. The path itself starts 0.07 eV above the latter, and no barrier between those two was calculated.", "eV": {"r²SCAN+rVV10": 1.14, "HSE06-D3(BJ)": 1.13, "rev-vdW-DF2": 1.03, "RPBE": 1.25, "ωB97M-V": 1.26}, "agreement": "The slab's 4 methods with dispersion span 0.23 eV, or 20% of r²SCAN+rVV10's value.", "zero_point_term_to_add_eV": {"r²SCAN+rVV10": -0.19}}, {"quantity": "saddle's energy from the gas", "definition": "The energy of the saddle less that of the reactants apart. It's negative where the saddle lies below the gas's level.", "eV": {"r²SCAN+rVV10": 0.46, "HSE06-D3(BJ)": 0.36, "rev-vdW-DF2": 0.5, "RPBE": 1.24, "ωB97M-V": 0.54}, "agreement": "The slab's 4 methods with dispersion agree on the sign, and span 0.18 eV, or 39% of r²SCAN+rVV10's value. RPBE, without dispersion, has the same sign as r²SCAN+rVV10.", "zero_point_term_to_add_eV": {"r²SCAN+rVV10": -0.15}}, {"quantity": "reverse barrier", "definition": "The energy of the saddle less that of the path's end.", "eV": {"r²SCAN+rVV10": 2.76, "HSE06-D3(BJ)": 2.85, "rev-vdW-DF2": 2.66, "RPBE": 2.98, "ωB97M-V": 2.99}, "agreement": "The slab's 4 methods with dispersion span 0.33 eV, or 12% of r²SCAN+rVV10's value.", "zero_point_term_to_add_eV": {"r²SCAN+rVV10": -0.16}}, {"quantity": "adsorption energy", "definition": "The energy of the adsorbed complex less that of the reactants apart. It's negative where the gas binds, before it reacts. Only places near the reacting sites were searched.", "eV": {"r²SCAN+rVV10": -0.67, "HSE06-D3(BJ)": -0.78, "rev-vdW-DF2": -0.52, "RPBE": -0.01, "ωB97M-V": -0.72}, "agreement": "The slab's 4 methods with dispersion agree on the sign, and span 0.26 eV, or 39% of r²SCAN+rVV10's value.", "zero_point_term_to_add_eV": {"r²SCAN+rVV10": 0.03}}, {"quantity": "reaction energy", "definition": "The energy of the path's end less that of the reactants apart. It's negative where the step releases energy. The product is the minimum in which this path ends, and may not be the lowest.", "eV": {"r²SCAN+rVV10": -2.3, "HSE06-D3(BJ)": -2.5, "rev-vdW-DF2": -2.15, "RPBE": -1.74, "ωB97M-V": -2.45}, "agreement": "The slab's 4 methods with dispersion agree on the sign, and span 0.35 eV, or 15% of r²SCAN+rVV10's value. RPBE, without dispersion, has the same sign as r²SCAN+rVV10.", "zero_point_term_to_add_eV": {"r²SCAN+rVV10": 0.01}}, {"quantity": "reaction energy to the lowest product found", "definition": "The same equation's energy, to the lowest product of a separate search over sites and conformers, which a learned potential proposed and DFT relaxed. No path to that product was calculated. This case's series take this value. Its route or site, before it relaxed: CH(CH₃)₂ goes to the Al adatom and H to the N rest atom. In it N4 is bonded to H130, Al13, Al16 and Al18; Al119 is bonded to C121, N10, N5 and N8; C121 is bonded to H131, C126, C122 and Al119; H130 is bonded to N4.", "eV": {"r²SCAN+rVV10": -2.35, "HSE06-D3(BJ)": -2.55, "rev-vdW-DF2": -2.2, "RPBE": -1.77, "ωB97M-V": -2.51}, "agreement": "The slab's 4 methods with dispersion agree on the sign, and span 0.35 eV, or 15% of r²SCAN+rVV10's value. RPBE, without dispersion, has the same sign as r²SCAN+rVV10."}], "rate_constants": {"about": "log₁₀ of rates in s⁻¹ over one saddle at one site, by harmonic transition-state theory. Each takes its method's energies, and r²SCAN+rVV10's quantum vibrations of the atoms that the zero-point terms cover, with those under 50 cm⁻¹ raised to that. The spread is that of the methods with dispersion. It isn't the whole error, since tunnelling, other paths, anharmonic motion and the other atoms' entropy are left out. None is given where a barrier is too low for the theory, or from a molecule that the method binds by under 3kT. They haven't been checked against measurements, and aren't rates of growth or etching.", "tables": [{"of": "From the gas over the saddle. It's for a free site and an ideal gas at 1 Torr, and holds while adsorbed molecules mostly desorb again. None is given where they would mostly fill the site.", "rates": [{"celsius": 1100, "log10_per_second": {"r²SCAN+rVV10": 0.3, "HSE06-D3(BJ)": 0.7, "rev-vdW-DF2": 0.1, "RPBE": -2.6, "ωB97M-V": 0.0}, "spread_in_decades": 0.7}, {"celsius": 1350, "log10_per_second": {"r²SCAN+rVV10": 0.6, "HSE06-D3(BJ)": 1.0, "rev-vdW-DF2": 0.5, "RPBE": -1.8, "ωB97M-V": 0.4}, "spread_in_decades": 0.6}, {"celsius": 1600, "log10_per_second": {"r²SCAN+rVV10": 0.9, "HSE06-D3(BJ)": 1.2, "rev-vdW-DF2": 0.8, "RPBE": -1.2, "ωB97M-V": 0.7}, "spread_in_decades": 0.5}]}, {"of": "From the adsorbed complex over the saddle. The molecule can desorb instead, so this doesn't rank gases by how readily they react.", "rates": [{"celsius": 1100, "log10_per_second": {"r²SCAN+rVV10": 9.0, "HSE06-D3(BJ)": 9.0, "rev-vdW-DF2": 9.4, "RPBE": null, "ωB97M-V": 8.5}, "spread_in_decades": 0.9}, {"celsius": 1350, "log10_per_second": {"r²SCAN+rVV10": 9.6, "HSE06-D3(BJ)": 9.6, "rev-vdW-DF2": 9.9, "RPBE": null, "ωB97M-V": 9.2}, "spread_in_decades": 0.7}, {"celsius": 1600, "log10_per_second": {"r²SCAN+rVV10": 10.0, "HSE06-D3(BJ)": 10.0, "rev-vdW-DF2": 10.3, "RPBE": null, "ωB97M-V": 9.6}, "spread_in_decades": 0.7}]}, {"of": "Backwards from the path's end over the saddle.", "rates": [{"celsius": 1100, "log10_per_second": {"r²SCAN+rVV10": 2.9, "HSE06-D3(BJ)": 2.6, "rev-vdW-DF2": 3.3, "RPBE": 2.1, "ωB97M-V": 2.0}, "spread_in_decades": 1.3}, {"celsius": 1350, "log10_per_second": {"r²SCAN+rVV10": 4.4, "HSE06-D3(BJ)": 4.1, "rev-vdW-DF2": 4.7, "RPBE": 3.7, "ωB97M-V": 3.7}, "spread_in_decades": 1.0}, {"celsius": 1600, "log10_per_second": {"r²SCAN+rVV10": 5.5, "HSE06-D3(BJ)": 5.3, "rev-vdW-DF2": 5.8, "RPBE": 4.9, "ωB97M-V": 4.9}, "spread_in_decades": 0.9}]}]}, "states": {"about": "All of these are r²SCAN+rVV10's, unless a key names another method. An atom's number is its place in the cell, and a bonded neighbour is any atom within about 1.3 times the sum of the covalent radii, which at a saddle can be a mere contact. Energies count from the surface before the step, with any arriving gas far away. An imaginary wavenumber is from DFT's curvature along a direction that the optimiser's model gave, so its size is a lower limit. A slab's gap and edges are those of the whole thin slab at its k-points, surface states and underside included, so they aren't the material's own. Those points omit Γ, so they can overstate even the slab's gap, and serve only to compare states. Where a molecule has no bound empty level, its LUMO is a state of its box. The dipole is the whole cell's, and is positive where its positive end is on top.", "in_order": [{"state": "the surface before the step", "is": "a minimum", "bonded_neighbours_Å": {"N4": "Al16 1.78, Al18 1.78, Al13 1.78", "Al119": "N10 1.86, N5 1.86, N8 1.86"}, "bader_charges_e": {"N4": -2.45, "Al119": 2.3}, "gap_eV": {"r²SCAN+rVV10": 1.76, "HSE06-D3(BJ)": 2.37}, "band_edges_from_the_vacuum_eV": {"r²SCAN+rVV10": {"highest_filled": -4.38, "lowest_empty": -2.61}, "HSE06-D3(BJ)": {"highest_filled": -4.71, "lowest_empty": -2.34}}, "dipole_e_Å": 0.97}, {"state": "the arriving gas", "is": "a molecule of C₃H₈", "lengths_Å": {"C121–H130": 1.09}, "bonded_neighbours_Å": {"C121": "H130 1.09, H131 1.09, C126 1.52, C122 1.52", "H130": "C121 1.09"}, "bader_charges_e": {"C121": 0.09, "H130": -0.03}, "homo_lumo_gap_eV": {"r²SCAN+rVV10": 7.92, "HSE06-D3(BJ)": 8.3}}, {"state": "the adsorbed complex", "is": "a minimum off the path, the lowest that was found with the gas whole, which may lie at another site", "energy_eV": -0.67, "lengths_Å": {"C121–H130": 1.09, "C122–Al119": 2.35, "H125–Al119": 2.05}, "bonded_neighbours_Å": {"Al119": "N10 1.86, N5 1.86, N8 1.87, C122 2.35", "C121": "H130 1.09, H131 1.10, C126 1.52, C122 1.53", "C122": "H124 1.09, H123 1.11, H125 1.11, C121 1.53, Al119 2.35", "H125": "C122 1.11", "H130": "C121 1.09"}, "bader_charges_e": {"Al119": 2.45, "C121": 0.06, "C122": -0.15, "H125": -0.04, "H130": -0.01, "sum over the atoms from the gas": -0.05}, "gap_eV": {"r²SCAN+rVV10": 1.67, "HSE06-D3(BJ)": 2.29}, "dipole_e_Å": 1.33, "other_bonds_since_the_reactants": "Al119–C122 formed"}, {"state": "the path's start", "is": "a minimum", "energy_eV": -0.6, "lengths_Å": {"C121–Al119": 2.41, "H130–N4": 3.29, "C121–H130": 1.11}, "other_bonds_since_the_reactants": "Al119–H131 formed"}, {"state": "the saddle", "is": "a saddle", "energy_eV": 0.46, "lengths_Å": {"C121–Al119": 2.25, "H130–N4": 1.38, "C121–H130": 1.48}, "angles_deg": {"H130–C121–Al119": 80, "C121–H130–N4": 175}, "imaginary_wavenumber_per_cm": 1435, "bonded_neighbours_Å": {"N4": "Al18 1.83, Al16 1.84, Al13 1.84", "Al119": "N5 1.88, N8 1.88, N10 2.00, H131 1.92, C121 2.25", "C121": "H131 1.15, C126 1.52, C122 1.52, Al119 2.25", "H130": "none"}, "bader_charges_e": {"N4": -2.28, "Al119": 2.43, "C121": -0.36, "H130": 0.38, "sum over the atoms from the gas": -0.24}, "gap_eV": {"r²SCAN+rVV10": 1.78, "HSE06-D3(BJ)": 2.43}, "dipole_e_Å": 0.92, "other_bonds_since_the_reactants": "Al119–H131 formed"}, {"state": "the path's end", "is": "a minimum", "energy_eV": -2.3, "lengths_Å": {"C121–Al119": 1.97, "H130–N4": 1.02, "C121–H130": 3.98}, "bonded_neighbours_Å": {"N4": "H130 1.02, Al16 1.86, Al13 1.86, Al18 1.89", "Al119": "N10 1.96, N8 2.00, N5 2.00, C121 1.97", "C121": "H131 1.10, C122 1.53, C126 1.53, Al119 1.97", "H130": "N4 1.02"}, "bader_charges_e": {"N4": -2.06, "Al119": 2.42, "C121": -0.62, "H130": 0.36, "sum over the atoms from the gas": -0.42}, "gap_eV": {"r²SCAN+rVV10": 1.74, "HSE06-D3(BJ)": 2.41}, "dipole_e_Å": 0.64}]}, "structures": {"about": "Positions in Å of the reacting groups and the atoms that hold them, with the vacuum along +z. The slab is periodic in its plane, so two bonded atoms may be printed a cell apart. The minima and saddles are r²SCAN+rVV10's.", "the path's start": "N4 4.47 1.56 16.26; N5 1.85 3.21 16.42; N8 4.36 4.65 16.42; N10 1.86 6.09 16.44; Al13 3.64 0.10 15.68; Al16 6.15 1.55 15.68; Al18 3.63 3.02 15.66; Al119 2.69 4.64 17.27; C121 3.03 4.06 19.58; C122 2.00 3.26 20.37; H123 1.18 2.94 19.72; H124 2.47 2.37 20.79; H125 1.59 3.86 21.18; C126 4.23 4.56 20.37; H127 4.91 5.12 19.73; H128 3.91 5.21 21.19; H129 4.77 3.71 20.80; H130 3.41 3.41 18.77; H131 2.50 4.97 19.19", "the saddle": "N4 4.43 1.64 16.37; N5 1.86 3.18 16.32; N8 4.38 4.63 16.32; N10 1.89 6.03 16.51; Al13 3.63 0.11 15.72; Al16 6.15 1.57 15.72; Al18 3.61 3.06 15.54; Al119 2.80 4.45 17.33; C121 3.67 2.96 18.78; C122 2.86 1.83 19.41; H123 1.85 1.77 18.98; H124 3.37 0.89 19.19; H125 2.77 1.91 20.50; C126 5.05 3.11 19.41; H127 5.60 3.95 18.98; H128 5.02 3.22 20.50; H129 5.62 2.21 19.18; H130 4.04 2.32 17.50; H131 3.11 3.91 19.15", "the path's end": "N4 4.47 1.57 16.26; N5 1.86 3.20 16.42; N8 4.36 4.64 16.42; N10 1.86 6.09 16.43; Al13 3.60 0.04 15.65; Al16 6.22 1.56 15.65; Al18 3.57 3.12 15.66; Al119 2.68 4.67 17.50; C121 2.80 4.47 19.46; C122 2.10 3.19 19.92; H123 1.04 3.18 19.66; H124 2.55 2.30 19.46; H125 2.18 3.06 21.01; C126 4.26 4.49 19.92; H127 4.77 5.41 19.65; H128 4.35 4.36 21.01; H129 4.83 3.67 19.45; H130 4.46 1.59 17.28; H131 2.29 5.32 19.93"}, "run_times": ["relaxations with the learned potential PET-MAD and D3(BJ) (120 atoms): 26 s on 8 vCPUs (Intel Xeon).", "search for the step's paths with the learned potential PET-MAD and D3(BJ) (131 atoms): 2,719 s on 16 vCPUs (Intel Xeon).", "r²SCAN+rVV10 relaxation in our DFT code, with the learned potential PET-MAD choosing the steps, 7 runs (120 to 131 atoms): 36 to 416 s each on 16 vCPUs (AMD EPYC, Intel Xeon).", "r²SCAN+rVV10 single point in our DFT code, with a search for lower electronic states, 10 runs (120 to 131 atoms): 63 to 271 s each on 16 vCPUs (AMD EPYC, AMD EPYC 9755, Intel Xeon).", "r²SCAN+rVV10 relaxation of a molecule in our DFT code, with the learned potential PET-MAD choosing the steps (11 atoms): 15 s on 8 vCPUs (AMD EPYC).", "r²SCAN+rVV10 single point of a molecule in our DFT code, with a search for lower electronic states (11 atoms): 20 s on 8 vCPUs (AMD EPYC).", "r²SCAN+rVV10 search for saddles and their ends in our DFT code, with the learned potential PET-MAD choosing the steps (131 atoms): 1,024 s on 16 vCPUs (Intel Xeon).", "search for the lowest product with the learned potential PET-MAD and D3(BJ) (131 atoms): 505 s on 16 vCPUs (AMD EPYC).", "rev-vdW-DF2 single point in our DFT code, with a search for lower electronic states, 2 runs (120 to 131 atoms): 53 to 58 s each on 16 vCPUs (AMD EPYC).", "RPBE single point in our DFT code, with a search for lower electronic states, 2 runs (120 to 131 atoms): 54 to 73 s each on 16 vCPUs (AMD EPYC, Intel Xeon).", "HSE06-D3(BJ) single point in our DFT code, with a search for lower electronic states, 2 runs (120 to 131 atoms): 24 to 27 s each on one H100.", "ωB97M-V single point in our DFT code, with a search for lower electronic states, 2 runs (120 to 131 atoms): 43 to 45 s each on one H100.", "rev-vdW-DF2 single point of a molecule in our DFT code, with a search for lower electronic states (11 atoms): 13 s on 8 vCPUs (AMD EPYC).", "RPBE single point of a molecule in our DFT code, with a search for lower electronic states (11 atoms): 7 s on 8 vCPUs (AMD EPYC).", "HSE06-D3(BJ) single point of a molecule in our DFT code, with a search for lower electronic states (11 atoms): 15 s on 8 vCPUs (AMD EPYC).", "ωB97M-V single point of a molecule in our DFT code, with a search for lower electronic states (11 atoms): 43 s on 8 vCPUs (AMD EPYC).", "rev-vdW-DF2 single points on 3 structures in our DFT code, with a search for lower electronic states (131 atoms): 152 s on 16 vCPUs (AMD EPYC).", "RPBE single points on 3 structures in our DFT code, with a search for lower electronic states (131 atoms): 311 s on 16 vCPUs (Intel Xeon).", "HSE06-D3(BJ) single points on 3 structures in our DFT code, with a search for lower electronic states (131 atoms): 1,400 s on 16 vCPUs (Intel Xeon).", "ωB97M-V single points on 3 structures in our DFT code, with a search for lower electronic states (131 atoms): 6,602 s on 16 vCPUs (Intel Xeon).", "r²SCAN+rVV10 force constants by finite differences in our DFT code, 4 runs (120 to 131 atoms): 631 to 2,424 s each on 16 vCPUs (AMD EPYC, Intel Xeon, Intel Xeon 6975P-C).", "r²SCAN+rVV10 force constants by finite differences in our DFT code (11 atoms): 126 s on 8 vCPUs (AMD EPYC)."]}